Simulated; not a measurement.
{"formula": "YCr3(BO3)4", "space_group": "R32", "property": "band gap", "method": {"name": "HSE06, without phonons or spin–orbit coupling", "program": "dft", "known_error": "In our tests on 44 magnetic insulators of 3d metals, HSE06 missed the measured gap, mostly an edge of absorption, by 0.7 eV on average, and was usually too wide."}, "notes": ["The least direct gap is taken within one spin.", "HSE06's band edges were sought on its k-mesh, at points where the ground state's bands lie at or near their edges, and where its own levels pointed to a narrower gap. So a place that symmetry doesn't fix is usually taken from those bands, and is only rough.", "Excitations within a partly filled d shell can absorb light far below this gap.", "Coordinates of k are in the reciprocal axes of the conventional cell.", "The remaining notes are on the crystal's structure and ground state.", "r²SCAN+U can choose the wrong magnetic order, or give one to a crystal that really has none."], "values": {"band_gap_eV": 4.82, "gap_type": "indirect", "valence_top_at": "near k = (0, 0, 0.86)", "conduction_bottom_at": "Γ", "least_direct_gap_eV": 4.9, "least_direct_gap_at": "Γ", "sizes_of_the_largest_moments_within_atomic_spheres_μB": {"Cr": 2.46}}, "structure": {"cell": {"a": 9.474, "c": 7.484}, "sites": [["Y", "3a", 0, 0, 0], ["Cr", "9d", 0.5547, 0, 0], ["B", "3b", 0, 0, 0.5], ["B", "9e", 0.4441, 0, 0.5], ["O", "9e", 0.5897, 0, 0.5], ["O", "9e", 0.8549, 0, 0.5], ["O", "18f", 0.0283, 0.2134, 0.1814]], "relaxed_in": "r²SCAN+U (U = 1 eV on Cr)", "starting_structure": "a guess, made by putting other elements into a known structure and scaling its cell"}, "ground_state": {"method": "r²SCAN+U", "program": "dft", "energy_above_hull_meV_per_atom": 14, "band_gap_eV": 3.22, "magnetic_order": "ferromagnetic"}, "notes_on_the_results": {"notes": ["Both edges belong to the majority spin."]}, "run_times": {"this_property": ["HSE06 single point with band energies (20 atoms, 3×3×3 k-mesh, bands at 7 k-points, spin-polarised): 55 s on 16 vCPUs (AMD EPYC)."]}}